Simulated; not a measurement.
{"formula": "Cs6H3ClF2", "space_group": "C2/m", "property": "effective masses", "method": {"name": "r²SCAN+rVV10 without spin–orbit coupling or phonons, as the bare bands' conductivity masses, averaged over each edge's carriers at 300 K", "program": "The DFT code and BoltzTraP2 26.3.1", "known_error": "We have no test on bands as narrow as its holes', whose masses depend strongly on the functional, and whose real carriers often hop as small polarons, while in our tests the electrons' masses of 12 semiconductors were 8% off HSE06's."}, "notes": ["A carrier's mass is the harmonic mean over directions.", "The distance to the next band is the least at one k-point, among the states within 0.1 eV of the edge.", "A density-of-states mass gives the effective density of states at 300 K, and can lie under the conductivity mass where a band isn't parabolic.", "Coordinates of k are in the reciprocal axes of the conventional cell.", "The remaining notes are on the crystal's structure and ground state.", "The gap in r²SCAN+rVV10 is typically 20 to 30% too narrow, by our tests."], "values": {"electron_mass_mₑ": 0.65, "electron_masses_by_direction_mₑ": {"along b": 0.47, "at 15° from [101]": 0.59, "at 26° from [10−1]": 1.2}, "electron_density_of_states_mass_mₑ": 0.66, "effective_density_of_conduction_states_at_300_K_per_cm3": 1.3e+19, "conduction_bottom_at": "zone-boundary point k = (1, 0, −0.5)", "distance_to_the_next_conduction_band_eV": 0.1, "hole_mass_mₑ": 16, "hole_masses_by_direction_mₑ": {"along b": 9.5, "at 23° from [101]": 23, "at 18° from [10−1]": 29}, "hole_density_of_states_mass_mₑ": 14, "effective_density_of_valence_states_at_300_K_per_cm3": 1.3e+21, "valence_top_at": "zone-boundary point k = (0.5, 0.5, −0.5)", "distance_to_the_next_valence_band_eV": 0.0}, "structure": {"cell": {"a": 19.39, "b": 4.423, "c": 8.968, "beta": 103.34}, "sites": [["Cs", "4i", 0.1699, 0, 0.0729], ["Cs", "4i", 0.1754, 0, 0.6047], ["Cs", "4i", 0.4924, 0, 0.2201], ["H", "2a", 0, 0, 0], ["H", "4i", 0.3372, 0, 0.6713], ["Cl", "2c", 0, 0, 0.5], ["F", "4i", 0.3285, 0, 0.1576]], "relaxed_in": "r²SCAN+rVV10", "starting_structure": "a calculated one from the Alexandria database"}, "ground_state": {"method": "r²SCAN+rVV10", "program": "dft", "energy_above_hull_meV_per_atom": 34, "magnetic_order": "none"}, "run_times": {"this_property": ["r²SCAN+rVV10 single point with band energies, 5 runs (12 atoms, 24 k-points): from 6 s (bands at 50 k-points) to 21 s (bands at 320 k-points) on 16 vCPUs (Intel Xeon), summing to 72 s.", "r²SCAN+rVV10 single point with band energies (12 atoms, 24 k-points, bands at 1 k-point): 13 s on 4 vCPUs (Intel Xeon).", "BoltzTraP2, band interpolation and Boltzmann transport (12 atoms, 7 bands, 558 irreducible k-points): 5 s on 4 vCPUs (Intel Xeon).", "Together these used 20 vCPU-minutes."]}}